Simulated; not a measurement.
{"step": "CH3CH2I* → CH3CHI* + H*", "covered_by": "Cl*, 6 in the cell, or 5.9 a nm²", "face": "Ru(0001)", "about": "Part of a network of reactions for the thermal atomic layer deposition of Ru on itself. The slab was cut from the crystal at rev-vdW-DF2's lattice (a = 2.711, c = 4.276 Å), and is 6.4 Å thick, with its lowest 50% of atoms held. In rev-vdW-DF2's tests of this slab with Cl, CO and an adatom, a finer k-mesh than the energies' moved an energy of adsorption by up to 0.01 eV (0.5%), a wider cell (where the site was the same) by 0.01 eV (0.6%), and more held layers by 0.07 eV (3.3%), where the percentages are of those energies' mean size.", "method": "Plane-wave PAW DFT in our DFT code. rev-vdW-DF2 made the structures and vibrations, from starts that learned potentials proposed, and r²SCAN+rVV10, optB88-vdW and RPBE are single points on those structures. optB88-vdW is close kin to rev-vdW-DF2, so their agreement shows little. RPBE has no dispersion, so it binds large fragments too weakly, to the slab and to each other. A star marks what is adsorbed. Energies are electronic, with no zero-point energy unless they say so. PET-MAD ran with D3 dispersion. The slab is Ru64, with its lowest 32 atoms held, in a cell of 1.02 nm² by 25 Å, with a dipole correction. Its k-mesh is 2×2 shifted for structures and 3×3 shifted for energies, which are extrapolated from a Gaussian smearing of 0.2 eV. Each energy had a search for lower electronic states. rev-vdW-DF2's also tested for a magnet, and the other methods have spin only where it found one. In a bond or a structure the slab's atoms are marked (s) and the layer's (l), and z is from the slab's highest atom under the layer alone. Atoms count as bonded within 1.22 times the sum of their covalent radii plus 0.1 Å, and hollows of different stacking aren't told apart. Wavenumbers are with the slab held still, so by the reduced mass the stretch of a bond to one of its atoms is too low, by up to about half where that atom is much the lighter. The layer is held still too, so the stretch of a heavy atom's bond to one of its light atoms can be several times too low. The layer's copies are spectators, and whatever the equation names is added to them. Every structure has that same count, which stay whole on the slab but are arranged anew, and its energy is taken against the layer alone, as its own search arranged it, which needn't be the lowest way. What is added can squeeze the spectators into the rest of a small cell, which can cost more than on a wide face at this coverage. Only a metal atom that is added, bare or in a complex, may bond to spectators, and not if one of its ligands is their like. Any other bond to one counts as another species, and so as another step. Whether such a layer would form, or last at a process's temperature, isn't tested here. Each reactant and product is at its lowest found, in a cell of its own with the whole layer.", "the_layer_alone_in_rev-vdW-DF2": {"copies_by_their_bonds": {"Cl to 3 Ru": 4, "Cl to 2 Ru": 2}}, "search": "The learned potential PET-MAD began 18 scans and 40 guesses with the bonds half made, tried tops in 80 further arrangements of the spectators, and refined the lowest. DFT tried 3 of its lowest paths, and a lower one may exist. Moves between sites, of the spectators too, are taken to be faster than the step.", "known_errors": ["Against 15 barriers of small molecules on Ru, Rh, Ir and NiAl, derived from measurements (three are those of functionals that match molecular beams, one of them RPBE), the mean absolute error was 0.41 eV (46% of the mean size) in rev-vdW-DF2, 0.50 (55%) in r²SCAN+rVV10, 0.35 (39%) in optB88-vdW and 0.16 (18%) in RPBE. On average rev-vdW-DF2 put the 7 from the gas 0.56 eV (77%) too low, the 5 splittings on the surface 0.29 eV (31%) too low and the 3 recombinations 0.28 eV (22%) too high. In rev-vdW-DF2, 29 differences between them of over 0.2 eV (0.87 on average) were 58% off, and 86% had the right sign. So rev-vdW-DF2 missed our pass mark (0.2 eV and 25%, with differences under 50% off and 85% right in sign). RPBE met it. Trends between faces are barely tested. No measured case had a halogen, a precursor or a large ligand, or was on Mo or a silicide.", "That check is of clean faces. Among spectators only two values were checked, water's binding among O on Ru and CO's barrier to burning among O on Rh (with 0.44 of a layer, against the measured 0.5), and the mean absolute error was 0.18 eV (20% of the mean size) in rev-vdW-DF2, 0.33 (37%) in r²SCAN+rVV10, 0.18 (21%) in optB88-vdW and 0.27 (30%) in RPBE. These are too few for a pass.", "A lower arrangement may exist. A fragment that is no step's reactant has seldom had such a start.", "Of 161 random states and tops on covered faces, a search twice as long from another seed found one lower by over 0.1 eV for 29 (18%), by 1.12 eV at most, and only a higher one for 25. It found one for 1 of the 2 that had none.", "In 14 random cases with no spin in the narrower cells, VASP's r²SCAN+rVV10 gave the saddles' heights over their two ends within 0.008 eV of this program's on average (1.0% of their mean size), and 0.04 eV at worst."], "outcome": "The top is a saddle that was converged on DFT's forces, with a negative curvature along its mode. DFT relaxations from its two sides gave the structures before and after it. Those could stop at 0.05 eV/Å, so either may be a shelf and no true minimum.", "top_above_the_reactants_eV": {"covered": {"rev-vdW-DF2": 0.95, "r²SCAN+rVV10": 0.95, "optB88-vdW": 1.06, "RPBE": 1.48, "range": "0.53 eV, 48% of their mean size (0.11 eV without RPBE)"}}, "top_above_the_free_molecule_eV": {"covered": {"rev-vdW-DF2": -0.19, "r²SCAN+rVV10": -0.35, "optB88-vdW": -0.18, "RPBE": 1.33, "range": "1.68 eV, 328% of their mean size (0.17 eV without RPBE)", "signs": "differ, but only by RPBE's"}}, "top_above_the_products_eV": {"covered": {"rev-vdW-DF2": 0.65, "r²SCAN+rVV10": 0.68, "optB88-vdW": 0.65, "RPBE": 0.56, "range": "0.12 eV, 19% of their mean size (0.03 eV without RPBE)"}}, "reaction_energy_eV": {"covered": {"rev-vdW-DF2": 0.3, "r²SCAN+rVV10": 0.27, "optB88-vdW": 0.4, "RPBE": 0.92, "range": "0.65 eV, 138% of their mean size (0.13 eV without RPBE)", "signs": "agree"}}, "rates": {"about": "By transition-state theory, at kT/h over the highest in free energy of the top and the two sides, with no tunnelling, diffusion or count of equivalent paths. Where two fragments meet, a constant is per site, and is to be multiplied by both coverages. The adsorbate's atoms vibrate harmonically on a rigid slab, with imaginary modes and those under 50 cm⁻¹ raised to that, which understates the entropy of what is loosely bound. They leave out the layer's own vibrations and the entropy of its arrangements.", "°C": [200, 300, 400], "forward": {"rev-vdW-DF2_zero_point_change_to_the_top_eV": -0.18, "rev-vdW-DF2_prefactor_over_the_top_at_300_°C_per_s": "1.1e+12", "log10_rate_constant_per_s": {"rev-vdW-DF2": [3.8, 5.3, 6.3], "r²SCAN+rVV10": [3.8, 5.3, 6.3], "optB88-vdW": [2.6, 4.3, 5.5], "RPBE": [-1.9, 0.6, 2.3], "range": [5.7, 4.7, 4.0], "range_without_RPBE": [1.2, 1.0, 0.8]}}, "backward": {"rev-vdW-DF2_zero_point_change_to_the_top_eV": -0.02, "rev-vdW-DF2_prefactor_over_the_top_at_300_°C_per_s": "1.2e+13", "log10_rate_constant_per_s": {"rev-vdW-DF2": [6.4, 7.6, 8.5], "r²SCAN+rVV10": [6.0, 7.3, 8.2], "optB88-vdW": [6.3, 7.6, 8.4], "RPBE": [7.3, 8.4, 9.1], "range": [1.3, 1.1, 0.9], "range_without_RPBE": [0.4, 0.3, 0.3]}}, "from_the_gas": {"about": "Of an ideal gas that is trapped at every collision, and then either leaves or takes this step, on 15 sites a nm². It assumes a free way to where the path begins, which may be a ready hole in the layer, so the real chance may be orders of magnitude lower.", "collisions_per_site_and_s_at_10_Pa": [6500.0, 5900.0, 5400.0], "log10_chance_per_collision_if_the_way_in_is_free": {"rev-vdW-DF2": [-1.4, -1.8, -2.0], "r²SCAN+rVV10": [-0.1, -0.5, -0.9], "optB88-vdW": [-1.4, -1.8, -2.1], "RPBE": [-17.5, -15.1, -13.4], "range": [17.4, 14.6, 12.5], "range_without_RPBE": [1.3, 1.3, 1.2]}}}, "in_rev-vdW-DF2": {"apart": {"CH3CH2I*": "I to 1 Ru", "CH3CHI*": "C to 1 Ru; I to 2 Ru", "H*": "H to 3 Ru"}, "along_the_path": {"before": {"eV_against_the_top_on_the_structures_mesh": -0.62, "parting_C5–H7_Å": 1.11, "bonded": "I to 1 Ru"}, "top": {"eV_against_the_top_on_the_structures_mesh": 0.0, "parting_C5–H7_Å": 1.52, "bonded": "C to 1 Ru; H to 1 Ru; I to 1 Ru"}, "after": {"eV_against_the_top_on_the_structures_mesh": -0.52, "parting_C5–H7_Å": 2.33, "bonded": "C to 1 Ru; H to 3 Ru; I to 1 Ru"}}, "at_the_top": {"bonds_to_the_slab_Å": {"C5–Ru(s)": [2.3], "H7–Ru(s)": [1.69], "I8–Ru(s)": [2.67]}, "own_bonds_Å": {"C1–H2": 1.1, "C1–H3": 1.1, "C1–H4": 1.1, "C1–C5": 1.52, "C5–H6": 1.09, "C5–I8": 2.21}, "bader_charge_e": 0.06, "bader_charges_e": {"C1": 0.03, "H2": 0.01, "H3": 0.03, "H4": 0.04, "C5": -0.3, "H6": 0.09, "H7": -0.01, "I8": 0.17}, "work_function_eV": {"the_layer_alone": 5.26, "with_it": 4.76}, "wavenumbers_cm-1": "948i 51 76 102 113 204 274 302 318 359 477 927 941 1002 1024 1195 1353 1420 1431 1767 2931 2996 3009 3030", "to_the_nearest_spectators_Å": ["H6–Cl(l) 2.63", "H4–Cl(l) 2.84", "I8–Cl(l) 3.51"]}}, "notes": ["The clean face's top is no saddle."], "doubts": ["The barrier to getting through the layer from the gas has no estimate here, and may be what limits this step."], "run_times": ["a search for a fragment's layers with the learned potential PET-MAD (77 atoms): 969 s on 16 vCPUs (AMD EPYC).", "anneals by molecular dynamics, and relaxations with a learned potential, and not DFT (70 atoms): 92 s on one shared H100.", "relaxations with a learned potential, and not DFT (70 atoms): 1 s on one shared H100.", "rev-vdW-DF2 relaxation of a slab in our DFT code, 4 runs (70 atoms): 33 to 39 s each on 16 vCPUs (AMD EPYC).", "rev-vdW-DF2 single point on a slab in our DFT code, with a search for lower electronic states, 4 runs (70 to 78 atoms): 27 to 290 s each on 16 vCPUs (AMD EPYC, Intel Xeon).", "a search for a fragment's poses with the learned potential PET-MAD (72 atoms): 176 s on 16 vCPUs (AMD EPYC).", "a search for a step's saddles with the learned potential PET-MAD, 2 runs (72 to 78 atoms): 2,030 to 2,262 s each on 16 vCPUs (AMD EPYC, Intel Xeon).", "a search for a fragment's poses among spectators with the learned potential PET-MAD (78 atoms): 377 s on 16 vCPUs (Intel Xeon).", "rev-vdW-DF2 search for a saddle and its ends in our DFT code, with the learned potential PET-MAD choosing the steps (78 atoms): 2,167 s on 16 vCPUs (Intel Xeon).", "r²SCAN+rVV10 single point on a slab in our DFT code, with a search for lower electronic states, 2 runs (70 to 78 atoms): 141 to 220 s each on 16 vCPUs (AMD EPYC).", "optB88-vdW single point on a slab in our DFT code, with a search for lower electronic states, 2 runs (70 to 78 atoms): 41 to 54 s each on 16 vCPUs (AMD EPYC).", "RPBE single point on a slab in our DFT code, with a search for lower electronic states, 2 runs (70 to 78 atoms): 38 to 41 s each on 16 vCPUs (AMD EPYC).", "rev-vdW-DF2 force constants of an adsorbate by finite differences in our DFT code, 2 runs (78 atoms): 342 to 343 s each on 16 vCPUs (AMD EPYC)."]}